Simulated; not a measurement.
{"formula": "AgNpI6", "space_group": "C2/m", "property": "Bader charges", "method": {"name": "r²SCAN+rVV10, with Bader's analysis of the density", "program": "our DFT code", "known_error": "In our tests on over 100 crystals, our DFT code's and VASP's mean charges of an element differed by 0.01 e in the median, and by about 0.3 e at most, in perchlorates, where our DFT code's match a calculation with all the electrons."}, "notes": ["Sites are numbered by element in the order of the structure's list, and are given only where an element's atoms differ by 0.05 e or more.", "A Bader charge is not an oxidation state: in a salt it's usually smaller, and in an alloy it also counts how the atoms share the space.", "Our own script averages the atoms' charges, and gives any maximum of the density on a bond between two like atoms of a non-metal or metalloid to those atoms.", "Electrons between the atoms, as in an electride, count as an atom's unless the density has a maximum there.", "The values leave out spin–orbit coupling.", "The remaining notes are on the crystal's structure and ground state.", "A partly filled 5f shell has several states in r²SCAN, and a calculation can end in one that is up to 0.1 eV per atom above the lowest, with another gap and another ranking of the magnetic orders.", "The ground state's moments on neptunium are the spins alone, without the orbital moments that spin–orbit coupling brings. The real moments on neptunium, and their order, may be quite different, or they may vanish.", "r²SCAN puts the filled 5f levels of neptunium too high and the empty ones too low, which can close a gap.", "Without a U, r²SCAN+rVV10 can turn an insulating oxide or halide with moments into a metal.", "r²SCAN+rVV10 can give a metal moments that are too large, or that the real one lacks, and can choose the wrong order."], "structure": {"cell": {"a": 7.426, "b": 12.38, "c": 7.475, "beta": 113.33}, "sites": [["Ag", "2a", 0, 0, 0], ["Np", "2d", 0, 0.5, 0.5], ["I", "4i", 0.2669, 0, 0.7369], ["I", "8j", 0.2316, 0.1689, 0.2383]], "relaxed_in": "r²SCAN+rVV10", "starting_structure": "a calculated one from the Alexandria database"}, "values": {"mean_charges_e": {"Ag": 0.44, "Np": 1.88, "I": -0.39}, "charges_of_unlike_sites_e": {"I1": -0.46, "I2": -0.35}, "mean_basin_volumes_Å3": {"Ag": 20.1, "Np": 21.0, "I": 45.7}}, "ground_state": {"method": "r²SCAN+rVV10", "program": "our DFT code", "energy_above_hull_meV_per_atom": 37, "magnetic_order": "antiferromagnetic"}, "notes_on_the_results": {"notes": ["The remaining notes are on the crystal's structure and ground state.", "Spin–orbit coupling takes the ground state's density of states at the Fermi level from 0.25 to 0.35 per eV per atom."]}, "run_times": {"this_property": ["Our DFT code, r²SCAN+rVV10 single point with Bader charges (16 atoms, 144 k-points, spin-polarised): 11 min on 32 vCPUs (Intel Xeon)."]}}